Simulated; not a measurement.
{"material": "amorphous As₅Te₈₁Se₁₄", "family": "infrared chalcogenide glasses", "design": {"base": "Te", "second": "Se", "second_percent": 14, "third": "As", "third_percent": 5, "fourth": null, "fourth_percent": 0}, "nominal_atomic_percent": {"As": 5.0, "Se": 14.0, "Te": 81.0}, "method": "One cell of this glass. A learned potential (a NEP) made a melt of about 100 atoms at 1400 K. The DFT code then cooled it on r²SCAN+rVV10's own forces, from 1200 to 300 K at 14 K/ps under 0.3 GPa, at Γ, with large-core PAW datasets, a cutoff of 300 eV, a smearing of 0.15 eV, steps of 10 fs and a loose convergence of the electrons. It then relaxed the atoms and the volume at 0 K, with its usual datasets. One cell's values scatter about the glass's. The load was chosen to bring six trial glasses near their measured densities when a learned potential cooled them. So fast a quench leaves more disorder than a real glass has, and the composition may really crystallise or unmix. The DFT code calculated the cells in r²SCAN+rVV10 at Γ, without spin. A cell counts as relaxed if no force is over 0.15 eV/Å. A learned potential proposes how the ions follow a strain or a field, and directions in which it slides are pinned. That can leave one cell's modulus a fifth too high. The moduli are Voigt's averages, an upper bound. Neighbours are counted within 0.4 Å of the sum of their covalent radii but not across four-membered rings, and their means are over the atoms. The mean bond length averages each kind of bond's median. The formation energy is from the elements' crystals, in the same build and at the same cutoff but on their own k-meshes, with no correction. The electrons' responses are plain r²SCAN's. ε∞ and the Born charges are by perturbation theory, on a shifted 2×2×2 mesh. The spectrum is the DFT code's, of independent electrons on a 2×2×2 mesh, with the empty bands raised by HSE06's shift. Tauc's line is fitted where α is 100,000 to 400,000 per cm. The index is at 1550 nm, from that spectrum alone. The index leaves out the defects' absorption, below the Tauc gap or under 0.25 eV in r²SCAN. From that cut up to the foot of the range of Tauc's fit, or to 0.2 eV above the cut if that is higher, ε₂ is capped by a curve of Tauc's form, (1 − cut/E)², which is scaled to meet the spectrum there, so that ε₂ falls to zero with no step. That shape is a choice. The cut, and the share of ε₂ that the cap keeps, are the whole glass's. A nearly gapless cell's index can be a fifth from the others'. In plain r²SCAN this cell's gap is 0.62 eV at Γ, but 0.30 eV on the spectrum's mesh, so a gap at Γ overstates its band gap.", "check_against_measurements": "None of these values has been checked against measurements.", "atoms_in_the_cell": {"As": 4, "Se": 14, "Te": 79}, "density_g_per_cm3": 5.519, "youngs_modulus_gpa": null, "mean_coordination": 2.186, "mean_bond_length_angstrom": 2.738, "formation_energy_ev_per_atom": 0.098, "static_dielectric_constant": 29.089, "refractive_index": 4.405, "tauc_gap_ev": 0.748, "bulk_modulus_gpa": null, "shear_modulus_gpa": null, "electronic_dielectric_constant": 16.954, "hse06_gap_between_levels_at_gamma_ev": 0.94, "failures": [], "structure_relaxed_by_dft": {"cubic_cell_side_angstrom": 15.119, "positions_angstrom": {"As": [[14.612, 11.549, 13.312], [14.776, 3.791, 14.155], [8.42, 13.801, 12.202], [4.714, 0.63, 13.897]], "Se": [[14.467, 9.981, 11.398], [12.907, 5.122, 13.435], [1.084, 5.632, 14.831], [1.922, 1.043, 6.577], [7.547, 11.343, 6.455], [0.572, 9.222, 7.72], [12.372, 12.872, 2.664], [3.724, 1.661, 0.79], [4.755, 11.176, 1.427], [1.48, 10.639, 14.165], [9.072, 3.182, 6.374], [13.172, 10.454, 14.957], [9.425, 8.017, 2.51], [1.208, 14.021, 1.837]], "Te": [[6.161, 14.618, 11.0], [14.054, 7.795, 1.238], [7.377, 2.873, 8.236], [3.815, 5.205, 14.571], [6.257, 9.224, 9.596], [3.177, 1.821, 12.077], [7.059, 7.703, 12.783], [14.279, 12.973, 6.405], [1.867, 9.433, 3.533], [5.192, 11.029, 7.708], [1.814, 12.812, 7.323], [8.885, 1.198, 9.851], [13.158, 6.474, 5.178], [3.781, 7.799, 0.415], [11.979, 7.545, 7.942], [6.277, 8.054, 5.337], [2.616, 3.983, 8.827], [9.374, 3.852, 2.902], [11.447, 14.215, 14.322], [2.18, 10.63, 9.1], [7.659, 12.815, 14.504], [6.857, 5.46, 14.612], [4.49, 8.924, 13.007], [10.648, 10.61, 5.474], [11.014, 10.513, 13.574], [6.879, 3.181, 1.864], [3.553, 5.826, 2.992], [2.81, 7.573, 10.787], [14.219, 4.273, 6.553], [12.894, 10.146, 7.313], [9.942, 6.524, 12.339], [2.649, 7.279, 5.202], [3.271, 13.504, 13.949], [8.989, 7.54, 5.044], [2.897, 2.603, 4.786], [14.351, 11.336, 3.362], [8.391, 11.286, 11.466], [0.804, 4.023, 11.574], [11.339, 13.263, 4.965], [15.019, 1.317, 1.539], [10.503, 5.845, 1.475], [0.489, 8.165, 12.928], [9.106, 5.65, 9.805], [6.252, 5.694, 3.748], [12.943, 14.824, 8.255], [4.959, 6.877, 9.018], [5.358, 14.388, 6.47], [8.804, 13.16, 7.759], [14.093, 6.184, 11.266], [5.095, 3.691, 11.059], [0.269, 0.026, 13.425], [3.784, 11.368, 3.822], [13.15, 3.621, 1.58], [14.418, 2.036, 9.868], [13.454, 13.081, 10.337], [7.085, 3.208, 12.95], [14.503, 0.54, 4.194], [3.517, 14.887, 2.495], [1.03, 6.618, 8.634], [0.844, 13.964, 10.905], [4.484, 12.547, 11.611], [10.288, 11.558, 9.425], [6.057, 1.328, 4.65], [8.822, 0.964, 5.03], [10.416, 0.569, 1.247], [4.063, 4.508, 6.542], [6.612, 9.465, 1.567], [3.895, 0.798, 8.208], [12.839, 0.96, 12.798], [12.24, 3.622, 9.334], [12.538, 9.18, 3.181], [8.721, 11.199, 2.429], [9.191, 8.068, 8.46], [11.742, 8.639, 11.636], [7.605, 0.04, 0.919], [7.386, 13.345, 3.359], [12.719, 2.197, 5.398], [14.708, 5.572, 2.865], [10.399, 2.945, 11.371]]}}, "notes_on_the_results": {"why_null": "Values of youngs_modulus_gpa, bulk_modulus_gpa and shear_modulus_gpa that aren't known to be sound are left out."}, "run_times": ["melt and quench on a learned NEP in LAMMPS, and an anneal on PET-MAD-S 1.6, of which only 4 hot melts are used here, 6 runs (97 to 102 atoms): 987 to 1,106 s each on 4 vCPUs (AMD EPYC).", "r²SCAN+rVV10 dynamics in the DFT code, for one of a quench's four stages, 16 runs (97 to 102 atoms): 183 to 274 s each on one H100.", "r²SCAN+rVV10 relaxation, 4 runs (97 to 102 atoms): 409 to 620 s each on 8 vCPUs (Intel Xeon).", "r²SCAN optical spectrum and HSE06 levels in the DFT code, 4 runs (97 to 102 atoms): 216 to 334 s each on 16 vCPUs (AMD EPYC, Intel Xeon).", "r²SCAN+rVV10 elastic constants in the DFT code, with the ions' moves proposed by the learned potential PET-MAD-S 1.6, 4 runs (97 to 102 atoms): 317 to 637 s each on 16 vCPUs (AMD EPYC).", "r²SCAN response to a field in the DFT code, 3 runs (97 to 102 atoms): 32 to 41 s each on one H100.", "r²SCAN+rVV10 force constants in the DFT code, along moves proposed by the learned potential PET-MAD-S 1.6, 3 runs (97 to 102 atoms): 203 to 276 s each on 16 vCPUs (AMD EPYC)."]}